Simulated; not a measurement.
{"formula": "Pd3Cu4Au2", "space_group": "C2/m", "property": "electric field gradients and quadrupole couplings", "method": {"name": "r²SCAN", "program": "our DFT code", "known_error": "These runs use's own PAW data, which differ from the ground state's."}, "notes": ["The gradients are for atoms at rest. Vzz is the tensor's principal value of largest size. A coupling is the size of eQVzz/h, for the isotope's tabulated quadrupole moment Q (Stone, IAEA, INDC(NDS)-0833, 2021). A site's number counts its element's sites in the structure's order.", "Spin–orbit coupling is left out, which can move the gradients at and beside Au. In our tests it moved some heavy elements' by next to nothing, and Bi's in Bi₂Se₃ by over half."], "caution": "Some of these results are doubtful; see the notes after them.", "structure": {"cell": {"a": 8.241, "b": 3.927, "c": 8.028, "beta": 103.88}, "sites": [["Pd", "2a", 0, 0, 0], ["Pd", "4i", 0.3359, 0, 0.4363], ["Cu", "4i", 0.0037, 0, 0.3381], ["Cu", "4i", 0.335, 0, 0.1106], ["Au", "4i", 0.3314, 0, 0.7819]], "relaxed_in": "r²SCAN", "starting_structure": "a calculated one from the Alexandria database"}, "values": {"sites": {"Pd1": {"Vzz_1e21_V_per_m2": 2.81, "asymmetry": 0.12, "isotope": "105Pd", "quadrupole_coupling_size_MHz": 44.9, "highest_NQR_line_MHz": 13.4}, "Pd2": {"Vzz_1e21_V_per_m2": 0.67, "asymmetry": 0.85, "isotope": "105Pd", "quadrupole_coupling_size_MHz": 10.7, "highest_NQR_line_MHz": 2.91}, "Cu1": {"Vzz_1e21_V_per_m2": 0.64, "asymmetry": 0.67, "isotope": "63Cu", "quadrupole_coupling_size_MHz": 3.4, "highest_NQR_line_MHz": 1.82}, "Cu2": {"Vzz_1e21_V_per_m2": -1.28, "asymmetry": 0.09, "isotope": "63Cu", "quadrupole_coupling_size_MHz": 6.83, "highest_NQR_line_MHz": 3.42}, "Au": {"Vzz_1e21_V_per_m2": 8.93, "asymmetry": 0.15, "Vzz_axis": "at 54° to its shortest bond (to Cu)", "isotope": "197Au", "quadrupole_coupling_size_MHz": 118, "highest_NQR_line_MHz": 59.3}}}, "ground_state": {"method": "r²SCAN", "program": "our DFT code", "energy_above_hull_meV_per_atom": 12, "magnetic_order": "none"}, "notes_on_the_results": {"notes": ["By Löwdin's projections in our DFT code, Au's d orbitals hold 9.74 electrons, and dxy + dx²−y² − (dxz + dyz)/2 − dz² is 0.00, with z along the axis of Vzz. These counts move charge from anions to cations, so they compare only between sites with like neighbours, and to about 0.03 electron. A positive imbalance makes Vzz more positive, but uneven p orbitals, which aren't counted, often outweigh it.", "The gradient at Pd1 and Pd2 is what is left of large parts that cancel. In our repeats of gradients over 0.3 × 10²¹ V/m² that passed our other checks, our DFT code's and VASP's sizes differed by over a quarter at 3 of 36 sites of Pd.", "The gradient at Au is less sure than the known error says. Those of linear gold(I) were 11 to 38% too small, and those of square-planar gold(III) up to 1.9 mm/s off, most of all where the measured one is near zero.", "At Pd1, Pd2, Cu1 and Cu2, a coarser mesh of k-points may change the gradient by up to a quarter, or by 0.04 × 10²¹ V/m² where it is small.", "Where the asymmetry is near 1, Vzz's sign and axis say little."]}, "run_times": {"this_property": ["Our DFT code, r²SCAN single point with electric field gradients (9 atoms, 3,456 k-points): 88 s on 16 vCPUs (Intel Xeon).", "Our DFT code, r²SCAN single point with electric field gradients on a coarser k-mesh as a check (9 atoms, 1,536 k-points): 2.7 min on 4 vCPUs (Intel Xeon).", "Our DFT code, r²SCAN single point (9 atoms, 768 k-points): 23 s on 16 vCPUs (AMD EPYC).", "Together these used 40 vCPU-minutes."]}}